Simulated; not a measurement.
{"material": "amorphous SiO₂/largely crystalline HfO₂ with an oxide layer of 50% B and 50% Dy", "family": "dipole layers between amorphous silica and largely crystalline hafnia", "design": {"dopant": "B", "codopant": "Dy", "share": 50}, "added_cations_1e14_per_cm2": {"B": 3.63, "Dy": 3.63}, "method": "Learned potentials made this structure. NEP89 quenched the two films, and PET-MAD relaxed them, and then, with every mass set to 25 u, melted the middle of the stack at 5000 K, held it at 3200 K for 4.5 ps, cooled it to 1400 K in 9 ps and then to 100 K, and relaxed it. r²SCAN in our DFT code at 500 eV (PAW, Γ point, dipole correction) then relaxed it for up to 12 steps, towards 0.12 eV/Å. Atoms tagged 0 stayed where the potentials put them, and those tagged 2 moved as one body. The undoped stacks' and crystalline oxides' values were calculated beforehand in our DFT code, with the same PAW files. A threshold shift is the vacuum step of a blank, which is the same stack with a layer of HfO₂, less this stack's. The learned potential is poor for open 4f shells, so it melted Y in place of Dy, and only the DFT relaxation tells the two apart. There Dy is trivalent, with its 4f electrons held in the core, so their levels are left out of the gap.", "check_against_measurements": "This method missed its check: for six elements, differences between mean shifts were 0.32 V off, where 0.25 was allowed and predicting no change gives 0.44. That supports a large change's direction, and not its size. The other quantities are unchecked. No measured shift was compared for B. Measured with Dy alone, in other stacks: about −0.25 V from a 1 nm cap, of which an unknown share reached the interface (Van Elshocht et al., Journal of Vacuum Science and Technology B 27, 209, 2009).", "limits": "There is no silicon channel, gate metal or fixed charge, and the layer was put at the interface by hand. The potentials have no explicit long-range electrostatics. PET-MAD's energies favour large dipoles more than r²SCAN's do, so it probably exaggerates differences between layers. The slab's free faces can set its gap. The melt's height is fixed by an assumed volume for each oxide, which the added thickness mostly repeats.", "note": "This is one small glass. Its step scatters from glass to glass by 0.6 to 1.2 V, depending on the layer, so only the mean of many is a prediction. A state's shares are as our DFT code divides it among the atoms, and another division would give other shares.", "caution": "Some of these results are doubtful; see the notes after them.", "zero_of_the_shifts": "The blank only adds HfO₂ to HfO₂, which should shift nothing, yet its vacuum step lies 0.26 ± 0.05 V from that of the stack with no layer, for an unknown cause. So the zero of these shifts is unsure by about that much, and those from the blank were mostly more negative than the measured ones.", "threshold_shift_of_all_cells_V": {"mean": -0.361, "standard_error": 0.077, "cells": 128, "mean_from_the_stack_with_no_layer": -0.097}, "r2SCAN": {"vacuum_step_hafnia_less_silica_eV": -0.655, "slab_gap_eV": 4.357, "highest_filled_state_shares": {"O": 0.93, "Si": 0.0, "Hf": 0.01, "B": 0.02, "Dy": 0.04}, "lowest_empty_state_shares": {"O": 0.52, "Si": 0.04, "Hf": 0.36, "B": 0.04, "Dy": 0.04}, "threshold_shift_V": -1.206, "largest_force_left_eV_per_angstrom": 0.101, "dopants": {"B": {"effective_coordination_number": 2.71, "oxygen_bond_angstrom": 1.344, "share_of_its_oxygens_on_Si": 0.0, "share_of_its_oxygens_on_Hf": 0.44}, "Dy": {"effective_coordination_number": 4.51, "oxygen_bond_angstrom": 2.203, "share_of_its_oxygens_on_Si": 0.12, "share_of_its_oxygens_on_Hf": 0.65}}, "Si_O_Si_bridges": 47, "oxygens_on_one_Si": 2, "O_O_bonds": 0}, "structure_from_the_learned_potentials": {"cell_angstrom": [10.5, 10.5, 29.0], "elements": "O O O O Si O Si O O O O O Si O O Si Si Si O Si Si O O O Si O Si O O Si O O O Si O O O O O Si Si O O Si O O O O O Si Si O O O O O O Si Si O Si O O O Si Si O O Si O O Si O Hf Hf O O O O O O O O O O O O Hf O O Hf Hf O O O Hf Hf O O Hf O Hf Hf O Hf Hf Hf Hf O O Hf O Hf O O O O O O O O O O Hf O O O O Hf Hf Hf Hf O O O O Hf O Hf O O Hf O O B O Dy O Dy O O B O Dy O O B O B O O O O Dy", "tags": "01001111001000010100011011110001001000001110110010001011111100011010110121211222221112211222122211121112112111222212111121112122211212222221211111111111111111111111", "positions_angstrom": [[7.958, 3.794, 7.644], [6.074, 8.469, 10.052], [5.118, 6.359, 5.344], [9.864, 5.05, 6.093], [2.889, 9.707, 9.542], [0.825, 2.792, 9.821], [3.364, 4.441, 10.992], [6.28, 10.052, 12.067], [9.252, 0.925, 7.795], [0.346, 1.408, 5.662], [4.829, 3.877, 11.614], [6.62, 9.999, 7.658], [1.799, 3.466, 8.606], [5.679, 4.941, 7.433], [5.818, 0.955, 5.485], [0.238, 7.564, 12.042], [1.825, 1.175, 6.34], [5.989, 8.482, 11.69], [1.164, 7.209, 6.551], [4.845, 2.131, 6.036], [5.746, 4.946, 5.8], [6.486, 3.701, 9.692], [6.743, 2.176, 11.78], [1.703, 10.051, 6.346], [0.902, 1.306, 10.495], [4.611, 7.869, 12.314], [8.082, 6.31, 11.729], [7.375, 4.842, 11.91], [5.318, 7.782, 7.674], [0.31, 5.913, 7.125], [3.46, 8.271, 5.999], [2.407, 3.875, 12.129], [8.858, 8.914, 8.824], [5.643, 9.071, 8.607], [2.832, 8.717, 10.787], [2.117, 8.838, 8.424], [7.311, 4.863, 5.335], [4.976, 3.59, 5.284], [1.847, 2.175, 7.628], [2.095, 8.552, 6.826], [9.392, 7.483, 9.388], [10.415, 9.034, 12.642], [7.691, 0.505, 9.983], [9.296, 1.217, 6.166], [9.576, 6.449, 12.411], [3.135, 3.875, 9.456], [4.357, 10.012, 8.925], [9.771, 6.56, 8.15], [8.254, 6.617, 10.148], [6.4, 3.652, 8.117], [5.002, 7.804, 6.074], [8.697, 2.614, 5.59], [0.141, 7.684, 10.415], [8.28, 0.032, 5.616], [10.268, 0.265, 9.998], [8.664, 0.56, 12.456], [3.472, 6.056, 10.846], [8.966, 0.017, 9.09], [7.342, 0.686, 11.559], [1.772, 7.105, 12.484], [6.719, 10.214, 6.021], [3.318, 1.574, 5.762], [5.481, 2.404, 7.546], [0.699, 1.157, 12.132], [10.158, 0.132, 12.895], [8.514, 4.124, 6.148], [2.313, 0.636, 10.028], [6.064, 8.851, 5.396], [6.417, 3.684, 11.279], [7.149, 7.514, 12.293], [1.253, 4.799, 7.857], [3.185, 7.431, 11.652], [6.334, 2.416, 21.893], [8.897, 9.553, 19.587], [7.799, 2.414, 23.285], [10.171, 9.382, 17.914], [7.718, 4.011, 19.492], [1.081, 5.917, 21.896], [1.082, 9.421, 21.892], [1.084, 2.42, 21.902], [9.057, 9.43, 21.695], [3.845, 7.67, 23.651], [7.833, 7.913, 19.181], [3.303, 0.552, 18.274], [4.599, 5.735, 17.626], [6.651, 4.162, 23.715], [3.808, 9.431, 21.696], [10.172, 8.785, 15.593], [3.704, 0.882, 15.31], [3.844, 4.168, 23.662], [5.221, 7.665, 22.186], [7.804, 5.913, 23.284], [7.408, 5.907, 17.819], [1.406, 7.669, 23.704], [9.06, 2.417, 21.703], [5.215, 0.667, 22.185], [2.804, 2.294, 16.448], [8.298, 8.558, 16.118], [5.593, 6.971, 15.899], [10.465, 0.67, 22.187], [3.245, 9.026, 14.899], [6.867, 7.796, 17.236], [4.253, 9.522, 19.355], [6.657, 7.664, 23.711], [3.859, 5.78, 19.593], [3.714, 2.405, 19.524], [7.804, 9.418, 23.281], [1.29, 0.321, 18.398], [7.892, 0.706, 19.24], [2.189, 9.027, 19.203], [2.554, 5.917, 23.281], [6.331, 9.416, 21.896], [2.552, 2.418, 23.29], [9.091, 4.168, 23.658], [10.175, 4.21, 20.117], [1.4, 0.666, 23.714], [1.134, 1.046, 16.536], [10.168, 5.96, 18.098], [2.603, 4.172, 19.899], [9.808, 2.805, 17.939], [9.091, 0.666, 23.66], [10.237, 7.708, 20.08], [5.089, 4.133, 19.926], [8.705, 5.912, 19.436], [6.648, 0.667, 23.71], [10.418, 0.626, 19.999], [3.842, 0.67, 23.658], [1.403, 4.17, 23.716], [10.469, 7.669, 22.183], [8.895, 2.403, 19.608], [0.913, 7.652, 18.447], [10.468, 4.166, 22.19], [4.736, 7.585, 20.063], [9.058, 5.919, 21.699], [9.096, 7.67, 23.652], [3.811, 5.914, 21.699], [2.553, 9.421, 23.28], [3.809, 2.422, 21.704], [5.216, 4.163, 22.19], [10.159, 3.655, 14.41], [6.332, 5.912, 21.899], [1.016, 4.269, 18.572], [5.486, 9.048, 17.906], [4.96, 0.769, 20.12], [6.576, 2.765, 15.141], [2.155, 6.162, 18.608], [3.743, 2.294, 13.22], [7.379, 2.802, 16.131], [1.203, 4.967, 14.591], [3.308, 0.152, 13.14], [10.138, 0.146, 14.526], [4.471, 6.54, 16.488], [2.907, 3.399, 14.788], [9.862, 2.247, 15.835], [1.592, 8.578, 16.568], [0.178, 7.098, 14.898], [3.396, 10.344, 14.438], [5.757, 2.789, 14.209], [2.712, 8.205, 15.817], [3.193, 6.914, 16.05], [4.356, 2.903, 17.638], [1.78, 2.29, 18.764], [1.385, 3.928, 16.633], [6.231, 4.112, 17.901]]}, "structure_after_r2SCAN": {"cell_angstrom": [10.5, 10.5, 29.0], "elements": "O O O O Si O Si O O O O O Si O O Si Si Si O Si Si O O O Si O Si O O Si O O O Si O O O O O Si Si O O Si O O O O O Si Si O O O O O O Si Si O Si O O O Si Si O O Si O O Si O Hf Hf O O O O O O O O O O O O Hf O O Hf Hf O O O Hf Hf O O Hf O Hf Hf O Hf Hf Hf Hf O O Hf O Hf O O O O O O O O O O Hf O O O O Hf Hf Hf Hf O O O O Hf O Hf O O Hf O O B O Dy O Dy O O B O Dy O O B O B O O O O Dy", "tags": "01001111001000010100011011110001001000001110110010001011111100011010110121211222221112211222122211121112112111222212111121112122211212222221211111111111111111111111", "positions_angstrom": [[7.958, 3.794, 7.644], [6.07, 8.474, 10.054], [5.118, 6.359, 5.344], [9.864, 5.05, 6.093], [2.878, 9.744, 9.529], [0.817, 2.839, 9.8], [3.394, 4.538, 10.89], [6.305, 10.056, 12.071], [9.252, 0.925, 7.795], [0.346, 1.408, 5.662], [4.904, 4.138, 11.545], [6.62, 9.999, 7.658], [1.799, 3.466, 8.606], [5.679, 4.941, 7.433], [5.818, 0.955, 5.485], [0.225, 7.704, 12.06], [1.825, 1.175, 6.34], [5.975, 8.501, 11.693], [1.164, 7.209, 6.551], [4.845, 2.131, 6.036], [5.746, 4.946, 5.8], [6.537, 3.673, 9.686], [6.65, 2.21, 11.803], [1.703, 10.051, 6.346], [0.91, 1.352, 10.466], [4.571, 7.911, 12.296], [8.108, 6.353, 11.763], [7.489, 4.841, 11.901], [5.318, 7.782, 7.674], [0.31, 5.913, 7.125], [3.46, 8.271, 5.999], [2.469, 3.907, 12.003], [8.858, 8.914, 8.824], [5.643, 9.071, 8.607], [2.779, 8.827, 10.826], [2.117, 8.838, 8.424], [7.311, 4.863, 5.335], [4.976, 3.59, 5.284], [1.847, 2.175, 7.628], [2.095, 8.552, 6.826], [9.415, 7.493, 9.394], [10.426, 9.209, 12.563], [7.708, 0.534, 10.011], [9.296, 1.217, 6.166], [9.568, 6.61, 12.486], [3.174, 3.91, 9.38], [4.357, 10.012, 8.925], [9.771, 6.56, 8.15], [8.289, 6.647, 10.183], [6.4, 3.652, 8.117], [5.002, 7.804, 6.074], [8.697, 2.614, 5.59], [0.154, 7.715, 10.427], [8.28, 0.032, 5.616], [10.287, 0.29, 9.981], [8.644, 0.682, 12.49], [3.362, 6.164, 10.753], [8.969, 0.024, 9.104], [7.319, 0.734, 11.583], [1.754, 7.216, 12.536], [6.719, 10.214, 6.021], [3.318, 1.574, 5.762], [5.481, 2.404, 7.546], [0.686, 1.288, 12.086], [10.168, 0.289, 12.881], [8.514, 4.124, 6.148], [2.305, 0.689, 9.956], [6.064, 8.851, 5.396], [6.462, 3.741, 11.272], [7.092, 7.493, 12.303], [1.253, 4.799, 7.857], [3.139, 7.503, 11.634], [6.52, 3.145, 21.999], [9.073, 10.261, 19.698], [7.985, 3.142, 23.391], [10.346, 10.093, 18.016], [7.921, 4.709, 19.577], [1.267, 6.645, 22.002], [1.267, 10.149, 21.998], [1.27, 3.148, 22.008], [9.243, 10.158, 21.801], [4.031, 8.399, 23.757], [7.99, 8.637, 19.3], [3.461, 1.29, 18.37], [4.801, 6.432, 17.754], [6.837, 4.89, 23.821], [3.994, 10.159, 21.802], [10.289, 9.307, 15.765], [3.782, 1.543, 15.382], [4.029, 4.897, 23.768], [5.407, 8.393, 22.292], [7.989, 6.642, 23.39], [7.586, 6.614, 17.942], [1.592, 8.398, 23.81], [9.245, 3.146, 21.809], [5.401, 1.395, 22.291], [2.963, 3.027, 16.534], [8.404, 9.23, 16.288], [5.756, 7.642, 15.988], [10.651, 1.398, 22.293], [3.456, 9.651, 15.067], [6.976, 8.487, 17.382], [4.407, 10.254, 19.466], [6.842, 8.393, 23.817], [4.078, 6.501, 19.718], [3.91, 3.123, 19.611], [7.99, 10.146, 23.387], [1.449, 1.075, 18.492], [8.097, 1.427, 19.322], [2.355, 9.786, 19.302], [2.739, 6.645, 23.387], [6.516, 10.144, 22.002], [2.738, 3.146, 23.396], [9.277, 4.897, 23.764], [10.361, 4.92, 20.213], [1.585, 1.395, 23.82], [1.262, 1.778, 16.615], [10.364, 6.694, 18.222], [2.819, 4.885, 20.022], [9.98, 3.489, 17.979], [9.276, 1.394, 23.766], [10.404, 8.45, 20.195], [5.298, 4.84, 20.018], [8.883, 6.62, 19.54], [6.834, 1.395, 23.816], [10.604, 1.356, 20.1], [4.027, 1.398, 23.764], [1.589, 4.899, 23.822], [10.654, 8.398, 22.289], [9.112, 3.116, 19.694], [1.105, 8.385, 18.596], [10.653, 4.894, 22.296], [4.933, 8.316, 20.168], [9.244, 6.648, 21.805], [9.281, 8.399, 23.758], [3.997, 6.643, 21.805], [2.738, 10.15, 23.386], [3.994, 3.15, 21.81], [5.401, 4.891, 22.296], [10.322, 4.177, 14.713], [6.518, 6.641, 22.005], [1.245, 5.024, 18.717], [5.589, 9.764, 17.991], [5.138, 1.493, 20.217], [6.686, 3.407, 15.197], [2.353, 6.922, 18.822], [3.879, 2.812, 13.336], [7.449, 3.436, 16.218], [1.307, 5.592, 14.851], [3.467, 0.687, 13.24], [10.265, 0.436, 14.504], [4.649, 7.206, 16.599], [3.057, 4.079, 14.832], [9.851, 2.695, 15.96], [1.732, 9.183, 16.655], [0.246, 7.626, 15.037], [3.546, 10.947, 14.551], [5.946, 3.415, 14.2], [2.88, 8.825, 15.943], [3.353, 7.54, 16.19], [4.535, 3.608, 17.714], [1.957, 3.027, 18.864], [1.749, 4.758, 16.826], [6.426, 4.803, 18.0]]}, "notes_on_the_results": {"known_limit": "Where our DFT code holds a lanthanide's 4f shell in the core, it uses pslibrary's PAW files with an added f projector. That projector was set by agreement with VASP, so a repeat in VASP isn't wholly independent. "}, "run_times": ["melt and quench of 2 cells with the learned potential PET-MAD, 64 runs (164 atoms): 2,063 to 5,415 s each on 4 vCPUs (AMD EPYC, Intel Xeon).", "r²SCAN relaxation in our DFT code, 128 runs (164 atoms): 121 to 945 s each on 16 vCPUs (AMD EPYC, Intel Xeon).", "HSE06 single point in our DFT code, 4 runs (164 atoms): 488 to 1,310 s each on 16 vCPUs (AMD EPYC, Intel Xeon)."]}